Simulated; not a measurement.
{"formula": "CuTiPSe5", "space_group": "P-1", "property": "point defect", "of": {"defect": "interstitial Se"}, "method": {"name": "r²SCAN+rVV10 supercell at one k-point, searched from several starting structures in PBEsol, corrected for its size, and set against HSE06's band edges", "program": "VASP 6.6.1, with our DFT code for the band edges and the permittivity, our DFT code for the search for higher spins, and pydefect 0.10.1 for the correction"}, "notes": ["The remaining notes are on the crystal's structure and ground state.", "r²SCAN+rVV10 puts Cu's and Ag's filled d levels too high, so such a compound's gap is typically 0.6 to 1.1 eV too narrow, and can close."], "caution": "Some of these results are doubtful; see the notes after them.", "structure": {"cell": {"a": 7.29, "b": 7.202, "c": 15.276, "alpha": 78.32, "beta": 89.96, "gamma": 76.75}, "sites": [["Cu", "2i", 0.0355, 0.3471, 0.3714], ["Cu", "2i", 0.447, 0.732, 0.8628], ["Ti", "2i", 0.2256, 0.4997, 0.4998], ["Ti", "2i", 0.2727, 0.5028, 0.9999], ["P", "2i", 0.0649, 0.2148, 0.1554], ["P", "2i", 0.4636, 0.6578, 0.6478], ["Se", "2i", 0.0088, 0.4596, 0.8848], ["Se", "2i", 0.0616, 0.2289, 0.529], ["Se", "2i", 0.0925, 0.0806, 0.2943], ["Se", "2i", 0.1534, 0.8667, 0.9257], ["Se", "2i", 0.2516, 0.5549, 0.3283], ["Se", "2i", 0.275, 0.4438, 0.6717], ["Se", "2i", 0.3191, 0.1395, 0.0716], ["Se", "2i", 0.4122, 0.8996, 0.7113], ["Se", "2i", 0.4393, 0.7597, 0.4997], ["Se", "2i", 0.4754, 0.612, 0.1003]], "relaxed_in": "r²SCAN+rVV10", "starting_structure": "a guess, made by putting other elements into another crystal's structure, and relaxing or resizing it with learned potentials"}, "values": {"host_band_gap_eV": 0.93, "stable_charges": null, "transition_levels": [{"charges": "-1/-2", "above_valence_band_eV": null, "below_conduction_band_eV": null}], "formation_energy_with_fermi_level_at_valence_band_top_eV": {"-1": null, "-2": 3.0}, "formation_energy_with_fermi_level_in_mid_gap_eV": null, "growth_for_these_energies": {"favours_the_defect": "most", "chemical_potentials_from_elements_at_0_K_eV": {"Se": 0.0}, "in_equilibrium_with": ["elemental Se"]}, "opposite_growth": {"chemical_potentials_from_elements_at_0_K_eV": {"Se": -0.15}, "in_equilibrium_with": ["solid TiSe₂ from the Materials Project", "solid CuP₂Se from OQMD", "solid Cu₃PSe₄ from the Materials Project"], "adds_to_formation_energy_eV": 0.15}, "unpaired_electrons": {"-2": 2}}, "ground_state": {"method": "r²SCAN+rVV10", "program": "our DFT code", "energy_above_hull_meV_per_atom": 0, "magnetic_order": "none"}, "notes_on_the_results": {"notes": ["Charges from +2 to −2 were calculated, in a supercell of 96 atoms whose images lie 11.4 Å apart. There, at one mean-value k-point, away from Γ, VASP relaxed 16 defect structures with PBEsol, and then, with r²SCAN+rVV10, the best at each charge that the defect held. A relaxation stops, often at its first step in the second functional, once it is predicted to gain under 4 meV more in the first or 8 meV in the second, and that gain is counted. One that runs out of steps may have up to 50 meV left. The size correction (after Kumagai and Oba) uses a static permittivity of 6.7 to 19.0 by axis, from our DFT code's perturbation theory with r²SCAN. That functional gives this crystal a direct gap of only 0.40 eV, so the permittivity is a rough one, from a coarse k-mesh that avoids the points of high symmetry.", "Aligned by the mean electrostatic potential, HSE06's valence-band top lies 0.24 eV below r²SCAN+rVV10's, and its conduction-band bottom 0.32 eV above r²SCAN+rVV10's, whose gap is 0.37 eV with the supercell's settings. Unless it is said below, a deep level stays put while those edges move, so its depth changes by that edge's shift.", "The level (−1/−2) isn't given: a further hole may well be held like the one before it, but this method can't show how deeply. Whatever that state's energy, the charges 0 and −2 cross 0.82 eV above the valence-band top and 0.11 eV below the conduction-band bottom.", "At a charge of −2, with two unpaired electrons and 78% of the atoms' spin on four Ti, it has 2 Se at 2.36 to 2.70 Å and 1 Ti at 2.47 Å, and one Se atom has moved 0.8 Å away from it. At a charge of 0, it has 1 Se at 2.34 Å. At a charge of +1, with one unpaired electron and 62% of the atoms' spin on two Se, it has 2 Se at 2.33 to 2.78 Å. At a charge of +2, it has 2 Se at 2.40 to 2.45 Å.", "Where a closed shell's last filled and first empty orbitals lay close in energy and were at least partly localised, our DFT code relaxed it in r²SCAN+rVV10 both without spin and as a triplet. For the charge of 0, where they lay 0.40 eV apart, the triplet lies 0.15 eV higher than the closed shell. For the charge of −2, where they lay 0.01 eV apart, the triplet was then relaxed in VASP too, and there it lies 1.06 eV lower than the closed shell once the spread carriers have moved with the band edges (0.42 eV lower before), and so takes its place. No state with opposed spins and no net moment was sought.", "The following capture's numbers are only for information, and aren't settled, since the energy of one of its two charges isn't. At a charge of +1 the defect can capture an electron from the conduction-band bottom, which frees 0.56 eV. The energy that the atoms then give to phonons is uncertain, since before they move the captured carrier may lie partly in a band, so it isn't given, and nor is what follows from it. Any error in HSE06's gap passes into these energies.", "Whether a charge more positive than −1 is stable isn't known, since that turns on an energy that this method can't give.", "These numbers aren't settled, and are only for information. The charges that came out stable are +2, +1, 0 and −2. With the Fermi level at the valence-band top, the formation energy came out at 0.72 eV at a charge of +2, 0.98 eV at +1, 1.35 eV at 0 and 2.75 eV or less at −1. A bound isn't a run's energy, but that of the next charge with a weakly bound carrier added. Counted from the valence-band top, the runs put the level (+2/+1) at 0.26 eV, the level (+1/0) at 0.37 eV and the level (0/−2) at 0.82 eV. In mid-gap the formation energy came out at 1.35 eV.", "Each charge's spin was chosen at a k-point that splits degenerate levels, and in PBEsol unless another came close there or a triplet was run as above, so a higher one may be the true one. Only its likeliest places were calculated, so a lower one may have been missed. Only the nearest neighbours are listed, so longer bonds may be left out."], "on_the_method": {"known_error": "This sort of defect wasn't checked systematically, but donors' levels deeper than 0.1 eV were 0.4 eV from measured ones on average, and anion vacancies' 0.6 eV; formation energies were 0.5 eV off for Schottky and Frenkel pairs, nearly all in halides, and a like calculation of neutral oxygen vacancies was 0.8 eV off."}}, "run_times": {"this_property": ["Our DFT code, r²SCAN single point, 2 runs (32 atoms): 12 s (16 k-points) and 31 s (60 k-points) on 16 vCPUs (AMD EPYC).", "Our DFT code, r²SCAN single point with band energies, 3 runs (32 atoms): from 21 s (24 k-points, bands at 4 k-points) to 87 s (36 k-points, bands at 134 k-points) on 16 vCPUs, summing to 2.4 min.", "Our DFT code, HSE06 single point with band energies (32 atoms, 12 k-points, bands at 2 k-points): 5.8 min on 32 vCPUs (Intel Xeon).", "Our DFT code, HSE06 single point (32 atoms, 12 k-points): 4.2 min on 32 vCPUs (Intel Xeon).", "Our DFT code, r²SCAN DFPT permittivity and Born charges with their ground state (32 atoms, 12 k-points): 32 min on 16 vCPUs (AMD EPYC).", "Our DFT code, r²SCAN DFPT Γ-point phonons with their ground state (32 atoms, 12 k-points): 2.6 min on 16 vCPUs (AMD EPYC).", "pydefect, finite-size charge corrections, 17 runs: 2 to 4 s each on 4 vCPUs, summing to 38 s.", "Our DFT code, r²SCAN+rVV10 relaxation of a supercell's atoms, to compare its spins, 3 runs (97 atoms, 1 k-point): from 4.7 min (3 steps) to 27 min (spin-polarised, 5 steps) on 4 vCPUs (Intel Xeon), summing to 38 min.", "Our DFT code, r²SCAN+rVV10 relaxation of a supercell's atoms, to compare its spins (97 atoms, 1 k-point, spin-polarised, 8 steps): 15 min on 16 vCPUs (Intel Xeon).", "Its runs, timed or not, include those on the perfect crystal, and any on an element, but not those behind its hull of competing phases."]}}